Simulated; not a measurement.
{"formula": "Sb3AsTe6", "space_group": "P2_1/m", "property": "band gap", "method": {"name": "HSE06, without phonons or spin–orbit coupling, but for the values that name the coupling", "program": "dft"}, "notes": ["HSE06's band edges were sought on its k-mesh, at points where the ground state's bands lie at or near their edges, and where its own levels pointed to a narrower gap. So a place that symmetry doesn't fix is usually taken from those bands, and is only rough.", "The change that spin–orbit coupling makes to the gap is from HSE06 made self-consistent with it.", "In our tests on 16 gaps under 4 eV, HSE06 with the coupling was 0.2 eV narrower than measured on average, and it can be 1 eV narrower in an ionic crystal.", "Coordinates of k are in the reciprocal axes of the conventional cell."], "caution": "The crystal's structure or ground state is in some doubt; see the notes after the results.", "structure": {"cell": {"a": 13.157, "b": 4.196, "c": 13.163, "beta": 112.34}, "sites": [["Sb", "2e", 0.0626, 0.25, 0.3101], ["Sb", "2e", 0.4157, 0.25, 0.8566], ["Sb", "2e", 0.6474, 0.25, 0.5666], ["As", "2e", 0.8007, 0.25, 0.0378], ["Te", "2e", 0.0518, 0.25, 0.9119], ["Te", "2e", 0.249, 0.25, 0.2529], ["Te", "2e", 0.399, 0.25, 0.0683], ["Te", "2e", 0.4418, 0.25, 0.6136], ["Te", "2e", 0.768, 0.25, 0.2225], ["Te", "2e", 0.8678, 0.25, 0.5258]], "relaxed_in": "r²SCAN+rVV10", "starting_structure": "a calculated one from the Alexandria database"}, "values": {"band_gap_eV": 0.36, "gap_type": "indirect", "valence_top_at": "near k = (0.38, 0.07, 0.12)", "conduction_bottom_at": "near k = (0.06, 0, −0.32)", "least_direct_gap_eV": 0.47, "least_direct_gap_at": "near k = (0.06, 0, −0.32)", "band_gap_with_spin_orbit_eV": 0.3, "least_direct_gap_with_spin_orbit_eV": 0.37}, "ground_state": {"method": "r²SCAN+rVV10", "program": "dft", "energy_above_hull_meV_per_atom": 42, "band_gap_eV": 0.17, "band_gap_with_spin_orbit_eV": 0.14, "magnetic_order": "none"}, "notes_on_the_results": {"notes": ["At their nearest, the two edges' k-points lie 0.23 Å⁻¹ apart.", "The coupling changes the ground state's gap, and its direct gaps on average, by so little that the bands are taken not to be inverted by it.", "The remaining notes are on the crystal's structure and ground state.", "The ground state's band edges weren't searched for again with spin–orbit coupling, so its gap with that may be too wide."], "on_the_method": {"known_error": "In our tests on 27 semiconductors to which it gave under 1 eV, HSE06 missed the measured gap by 0.2 eV on average."}}, "run_times": {"this_property": ["HSE06 single point with band energies, 6 runs (20 atoms): from 42 s (15 k-points, bands at 7 k-points) to 72 s (15 k-points, bands at 13 k-points) on 32 vCPUs (AMD EPYC), summing to 6.1 min.", "HSE06 single point with band energies, 4 runs (20 atoms, 8 k-points): from 67 s (bands at 6 k-points) to 2.1 min (bands at 15 k-points) on 16 vCPUs, summing to 6.2 min.", "HSE06+SOC single point with band energies, 4 runs (20 atoms, 15 k-points): from 14 min (bands at 2 k-points) to 54 min (bands at 14 k-points) on 8 vCPUs (AMD EPYC), summing to 2.5 h.", "Together these used 25 vCPU-hours."]}}